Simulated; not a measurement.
{"formula": "Y3RhAu", "space_group": "P-1", "property": "Bader charges", "method": {"name": "r²SCAN, with Bader's analysis of the density", "program": "our DFT code", "known_error": "In our tests on over 100 crystals, our DFT code's and VASP's mean charges of an element differed by 0.01 e in the median, and by about 0.3 e at most, in perchlorates, where our DFT code's match a calculation with all the electrons."}, "notes": ["Sites are numbered by element in the order of the structure's list, and are given only where an element's atoms differ by 0.05 e or more.", "A Bader charge is not an oxidation state: in a salt it's usually smaller, and in an alloy it also counts how the atoms share the space.", "Our own script averages the atoms' charges, and gives any maximum of the density on a bond between two like atoms of a non-metal or metalloid to those atoms.", "Electrons between the atoms, as in an electride, count as an atom's unless the density has a maximum there.", "The values leave out spin–orbit coupling."], "values": {"mean_charges_e": {"Y": 1.47, "Rh": -2.32, "Au": -2.08}, "charges_of_unlike_sites_e": {"Y1": 1.52, "Y2": 1.52, "Y3": 1.35}, "mean_basin_volumes_Å3": {"Y": 18.8, "Rh": 32.8, "Au": 36.7}}, "structure": {"cell": {"a": 5.599, "b": 6.601, "c": 7.893, "alpha": 101.73, "beta": 96.78, "gamma": 115.14}, "sites": [["Y", "2i", 0.0293, 0.2104, 0.3297], ["Y", "2i", 0.3089, 0.8507, 0.1496], ["Y", "2i", 0.3498, 0.471, 0.7708], ["Rh", "2i", 0.2318, 0.1704, 0.978], ["Au", "2i", 0.4128, 0.7489, 0.4976]], "relaxed_in": "r²SCAN", "starting_structure": "a calculated one from the Alexandria database"}, "ground_state": {"method": "r²SCAN", "program": "our DFT code", "energy_above_hull_meV_per_atom": 91, "magnetic_order": "none"}, "run_times": {"this_property": ["Our DFT code, r²SCAN single point with Bader charges (10 atoms, 396 k-points): 30 s on 16 vCPUs (Intel Xeon)."]}}